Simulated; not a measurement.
{"formula": "La7BBr12", "space_group": "R-3", "property": "orbital make-up of the electronic states", "method": {"name": "r²SCAN+rVV10, with Löwdin's projections of the states", "program": "our DFT code", "known_error": "In our tests on 61 crystals, our DFT code and VASP agreed within 0.05 eV on a centre and 1 point on a share nine times in ten, but another choice of orbitals often changes a share by 10 to 60% of itself, and typically moves a centre by 0.1 eV, or by 0.3 for an early metal's d and 0.7 for a metal's p."}, "notes": ["Our DFT code projects the states on free atoms' orbitals, made orthogonal by Löwdin's method, and our own script averages over energy, so counts and shares are approximate.", "A shell's centre is the mean energy of the middle 80% of its filled states, over all its element's atoms, and its marks are the means around their 10% and 90% points. Its count includes its share of the bonds, so a formally empty shell has one too.", "Energies are from the valence-band top, and states are counted down to −12 eV, or −17 for La 5d, B 2p and Br 4p. A shell may have gaps between its marks, so its centre is a mean and needn't be a level. Weight in a distant band can pull a mark far out, and the centre too.", "The shares of the highest filled and the lowest empty state are means over any states that are degenerate with them. Those within 0.3 eV can differ, since a flatter band nearby can outweigh that state.", "The rest of the states lies in shells that aren't named, such as most elements' outer s, or in no orbital, as between the atoms. Most metals' empty p shells aren't projected on, so their neighbours' counts and shares take in part of that weight.", "The d shell of La is wide enough to take in part of the neighbours' states, so its weight in the filled states can be too high.", "The f shell of La is empty in the free atom, so its count is mixed in from other states, and its weight in the filled states depends much on the projection.", "r²SCAN puts the empty f levels of La too low, so their share of the lowest empty states can be too high.", "These states are calculated without spin–orbit coupling, which would split Br 4p.", "The remaining notes are on the crystal's structure and ground state.", "r²SCAN+rVV10 can choose the wrong magnetic order, or give one to a crystal that really has none."], "caution": "The crystal's structure or ground state is in some doubt; see the notes after the results.", "structure": {"cell": {"a": 15.137, "c": 10.178}, "sites": [["La", "3a", 0, 0, 0], ["La", "18f", 0.0441, 0.1632, 0.3438], ["B", "3b", 0, 0, 0.5], ["Br", "18f", 0.0221, 0.5876, 0.165], ["Br", "18f", 0.0515, 0.1898, 0.8448]], "relaxed_in": "r²SCAN+rVV10", "starting_structure": "a calculated one from the Alexandria database"}, "values": {"filled_shells": {"La 5d": {"electrons_per_atom": 1.9, "centre_eV": -3.11, "lower_mark_eV": null, "upper_mark_eV": -0.2}, "La 4f": {"electrons_per_atom": 0.2, "centre_eV": -2.79, "lower_mark_eV": -5.0, "upper_mark_eV": -0.1}, "B 2p": {"electrons_per_atom": 2.4, "centre_eV": -0.99, "lower_mark_eV": -1.2, "upper_mark_eV": -0.8}, "Br 4p": {"electrons_per_atom": 5.3, "centre_eV": -4.71, "lower_mark_eV": -5.5, "upper_mark_eV": -4.0}}, "shares_within_0.3_eV_of_the_valence_band_top_percent": {"La 5d": 82, "La 4f": 7, "Br 4p": 6, "B 2p": 1, "the rest": 3}, "shares_within_0.3_eV_of_the_conduction_band_bottom_percent": {"La 5d": 84, "La 4f": 9, "Br 4p": 4, "the rest": 3}, "shares_of_the_highest_filled_state_percent": {"La 5d": 65, "La 4f": 15, "Br 4p": 12, "B 2p": 4, "the rest": 4}, "shares_of_the_lowest_empty_state_percent": {"La 5d": 86, "La 4f": 7, "Br 4p": 4, "the rest": 3}}, "ground_state": {"method": "r²SCAN+rVV10", "program": "our DFT code", "energy_above_hull_meV_per_atom": 33, "magnetic_order": "antiferromagnetic"}, "notes_on_the_results": {"notes": ["Part of La 5d lies far down, among the s bands, which pull its lower mark down to −8.5 eV, so that isn't given as a value.", "The remaining notes are on the crystal's structure and ground state.", "In r²SCAN+rVV10, a gap as narrow as this crystal's is often half the real one, or less."]}, "run_times": {"this_property": ["Our DFT code, r²SCAN+rVV10 single point with density of states (40 atoms, 3×3×3 k-mesh, 5×5×5 k-mesh for the density of states, spin-polarised): 17 min on 16 vCPUs (Intel Xeon)."]}}